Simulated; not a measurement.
{"defect": "Si in place of Ti", "place": "in the electrode's outer plane at interface 1", "stack": "monoclinic HfO₂(010) between TiN(001) electrodes with 3.7 more O per nm²", "series": ["The electrode's outermost Ti site at interface 1, in a stack of monoclinic HfO₂(010) between TiN(001) electrodes with 3.7 more O per nm², by what takes it", "Si in place of Ti, in a stack of monoclinic HfO₂(010) between TiN(001) electrodes with 3.7 more O per nm², by its depth"], "model": "The clean cell has 296 atoms and an area of 107 Å², with sides of 10.6 and 10.7 Å. It repeats the electrode and the oxide with no vacuum, so it's a shorted capacitor with two interfaces, whose outer planes of metal are 21.8 Å apart. The electrode is 5 atomic planes of rock-salt TiN(001). It's strained by +2.5% and −3.0% in the plane, to fit the oxide, which has r²SCAN's lattice. The oxide has 4 O atoms beyond its formula for each interface. From interface 1 to 2, its planes of 8 cations have 12, 16, 16, 16, 16, 16, 16 and 12 O atoms before, between and after them. The learned potential PET-MAD annealed its faces from 2200 K, with springs that kept the electrode whole and the layers from mixing. r²SCAN took the lowest of 3 such stacks, tried 14 local disturbances on it (none of the last round lowered it by over 0.06 eV), and relaxed its atoms and period. It is one model, and a real interface has many structures. ", "method": "Plane-wave PAW DFT, with waves that fade out about a cutoff of 510 eV and end at 561, a shifted 2×2×1 k-mesh and 0.2 eV of Gaussian smearing, extrapolated to none. The meta-GGA r²SCAN relaxed all the atoms. The screened hybrid HSE06, the meta-GGA LAK and the GGA PBEsol are single points on its structures. Each functional's last run had a search for lower electronic states, and a free spin unless a note says otherwise. A hybrid gives the oxide the widest gap of these, and is the least suited to the metal. The learned potential PET-MAD relaxed 15 starts at this site. r²SCAN relaxed 3 of the resulting forms. Before r²SCAN's lowest form was chosen, another learned potential relaxed 64 distortions of the best so far, which gave no new form to try. The lattice is the clean stack's. Every formation energy includes r²SCAN's step to a 4×4×1 mesh, which is −0.04 eV. The oxide's band edges are its bulk's in the same functional, lined up by the potential at its inner atoms. The cell is neutral, so any charge on the defect comes from the electrodes, whose Fermi level sets it. Every value is for this cell's 9.4 × 10¹³ defects per cm², with no correction to a lone defect. Inside the oxide that density favours smaller charges, lowers a positive defect's levels and raises a negative one's. No value has vibrations or temperature.", "known_errors": "Against 10 measured barriers for electrons, in stacks with stoichiometric interfaces, HSE06 was 1.34 eV off on average (42% of their size), mostly too low. That failed our check, as it did no better between like cases than predicting no change. Against 8 measured barriers for electrons, in stacks with oxidised interfaces, HSE06 was 0.80 eV off on average (25% of their size), mostly too low. That failed our check, as it did no better between like cases than predicting no change. A defect's shift of the barrier had the measured sign in 9 of 9 cases in HSE06, as a median over sites, though 7 of those medians were under 0.1 eV. No formation energy or size of a shift was checked. Where this model's barriers differ from a real gate's, a defect inside the oxide can take another charge there, and its energy differs by about its charge times that. In r²SCAN, doubling the cell's area (at one k-point) lowered the formation energies of charged defects inside the oxide by 0.07 to 0.21 eV in HfO₂ (four cases, averaging 3.5% of their mean size) and by 0.4 to 0.5 eV in SiO₂ (three, 23%). It moved two in amorphous Al₂O₃ by −0.1 and +0.7 eV, the second of which had rebuilt the small cell's glass, and two at an interface by up to 0.06 eV. A harder search, from other random starts, agreed within 0.02 eV in 22 of 23 sampled cases, and lowered one O vacancy in a glass by 1.4 eV (23%). Both used only PET-MAD. Further starts from another learned potential lowered 5 of 50 cases by over 0.1 eV, by a median of 0.4 eV (19%) and up to 4.8, and the method says whether this case had those. No search annealed, so a lower form can still be missed, above all in a glass.", "conventions": "A formation energy exchanges atoms with Si and hcp Ti. A solid element has its r²SCAN structure and no spin, and a hybrid's energy for a metal is a doubtful zero. Edges and peaks count from the Fermi level, and the near atoms' places from the defect, with z rising through the oxide from interface 1 to 2. The barrier runs from the Fermi level to the oxide's conduction edge. The bands' shift fades towards a far electrode because the two are shorted. The barrier's shift follows that of the bands back to the nearer interface, and a positive one raises the electrode's effective work function.", "the_site_in_the_clean_stack_in_r²SCAN": [{"atom": "Ti118", "bonds_angstrom": ["O 1.98", "N 2.06", "N 2.08", "N 2.12", "N 2.15", "N 2.19"], "bader_charge": 2.02}], "formation_energy_eV": {"HSE06": 3.12, "LAK": 3.28, "r²SCAN": 3.17, "PBEsol": 2.92}, "electron_barrier_of_the_clean_interface_eV": {"HSE06": 1.96, "LAK": 1.81, "r²SCAN": 1.71, "PBEsol": 1.47}, "shift_of_that_barrier_eV": {"HSE06": -0.07, "LAK": -0.08, "r²SCAN": -0.07, "PBEsol": -0.07}, "agreement_of_the_functionals": {"formation_energy": "the same sign in all, with a spread of 0.36 eV, or 12% of its mean size", "shift_of_the_barrier": "the same sign in all, with a spread of 0.01 eV, or 14% of its mean size"}, "relaxed_structure": {"r²SCAN": {"bonds_angstrom": {"Si297": {"O123": 1.67, "N106": 1.76, "N107": 1.8, "N102": 1.84}}, "largest_move_of_a_host_atom_angstrom": {"within 5 Å": 0.41, "beyond": 0.05}, "near_atoms_angstrom": {"Si297": [0.0, 0.0, 0.0], "O123": [0.15, -0.22, 1.65], "N106": [0.18, 1.7, -0.43], "N107": [-1.75, -0.13, -0.41], "N102": [1.63, -0.69, -0.47], "N88": [-0.12, -0.43, -2.64], "Ti105": [2.35, 1.37, -0.36], "N116": [-0.43, -2.69, -0.48], "Ti111": [-1.97, 2.1, -0.36], "Ti91": [0.18, 1.68, -2.58], "Ti119": [-2.29, -2.16, -0.27], "Ti87": [1.86, -0.81, -2.53], "Ti92": [-2.11, -0.05, -2.5], "O127": [2.26, 1.79, 1.57], "Hf130": [-0.23, -2.08, 2.57], "Ti114": [1.53, -3.03, -0.37], "O128": [-2.32, 2.07, 1.56]}}}, "other_minima_without_the_electronic_search": {"r²SCAN": [{"eV_higher": 0.07, "bonded_to": "two N, two O and one Ti"}, {"eV_higher": 0.16, "bonded_to": "three N and one O"}]}, "electrons": {"HSE06": {"oxide_edges_nearest_the_defect_in_the_clean_stack_eV": {"valence": -3.72, "conduction": 1.96}, "bader_charges": {"Si297": 3.11, "O123": -1.55, "N106": -1.99, "N107": -1.95, "N102": -1.95}, "their_changes_from_the_clean_stack": {"O123": -0.2, "N106": -0.28, "N107": -0.23, "N102": -0.25}, "spin_on_the_near_atoms_muB": 0.0, "shift_of_the_oxide's_bands_eV_by_distance_from_that_interface": {"5 Å": -0.05, "8 Å": -0.03, "11 Å": -0.01, "14 Å": 0.01, "17 Å": 0.02}}, "LAK": {"oxide_edges_nearest_the_defect_in_the_clean_stack_eV": {"valence": -2.99, "conduction": 1.81}, "bader_charges": {"Si297": 3.18, "O123": -1.56, "N106": -2.02, "N107": -1.98, "N102": -1.97}, "their_changes_from_the_clean_stack": {"O123": -0.21, "N106": -0.29, "N107": -0.24, "N102": -0.26}, "spin_on_the_near_atoms_muB": 0.0, "shift_of_the_oxide's_bands_eV_by_distance_from_that_interface": {"5 Å": -0.06, "8 Å": -0.04, "11 Å": -0.01, "14 Å": 0.01, "17 Å": 0.02}}, "r²SCAN": {"oxide_edges_nearest_the_defect_in_the_clean_stack_eV": {"valence": -2.87, "conduction": 1.71}, "bader_charges": {"Si297": 3.13, "O123": -1.54, "N106": -1.97, "N107": -1.93, "N102": -1.92}, "their_changes_from_the_clean_stack": {"O123": -0.22, "N106": -0.3, "N107": -0.25, "N102": -0.27}, "spin_on_the_near_atoms_muB": 0.0, "shift_of_the_oxide's_bands_eV_by_distance_from_that_interface": {"5 Å": -0.06, "8 Å": -0.04, "11 Å": -0.01, "14 Å": 0.01, "17 Å": 0.02}}, "PBEsol": {"oxide_edges_nearest_the_defect_in_the_clean_stack_eV": {"valence": -2.5, "conduction": 1.47}, "bader_charges": {"Si297": 3.0, "O123": -1.49, "N106": -1.87, "N107": -1.83, "N102": -1.82}, "their_changes_from_the_clean_stack": {"O123": -0.23, "N106": -0.3, "N107": -0.25, "N102": -0.26}, "spin_on_the_near_atoms_muB": 0.0, "shift_of_the_oxide's_bands_eV_by_distance_from_that_interface": {"5 Å": -0.05, "8 Å": -0.04, "11 Å": -0.01, "14 Å": 0.01, "17 Å": 0.02}}}, "run_times": ["search of the defect's forms with the learned potential PET-MAD (296 atoms): 339 s on 16 vCPUs (AMD EPYC).", "relaxation with r²SCAN, 4 runs (296 atoms): 136 to 1,051 s each on 16 vCPUs (AMD EPYC, AMD EPYC 9755, Intel Xeon 6975P-C).", "single point with r²SCAN, 4 runs (296 atoms): 256 to 2,353 s each on 32 vCPUs (AMD EPYC, AMD EPYC 9755).", "relaxations with a learned potential, and not DFT (296 atoms): 12 s on one shared H100.", "single point with HSE06, 2 runs (296 atoms): 221 to 308 s each on one H100.", "single point with LAK, 2 runs (296 atoms): 731 to 1,722 s each on 32 vCPUs (AMD EPYC).", "single point with PBEsol, 2 runs (296 atoms): 474 to 1,472 s each on 32 vCPUs (AMD EPYC, AMD EPYC 9755)."]}